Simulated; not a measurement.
{"step": "CH2CCHCCH* → CH2CCHC* + CH*", "face": "ScSi(010)", "about": "Part of a network of reactions for the thermal atomic layer deposition of ScSi on itself. The slab was cut from the crystal at rev-vdW-DF2's lattice (a = 3.975, b = 9.870, c = 3.658 Å), and is 7.6 Å thick, with its lowest 50% of atoms held and Sc and Si outermost. In rev-vdW-DF2 it had the lowest surface energy of 26 endings of 9 low-index faces that aren't polar, each in its smallest cell, at chemical potentials midway between those of the film's equilibria with its two neighbouring solids. In rev-vdW-DF2's tests of this slab with Cl, CO and an adatom, a finer k-mesh than the energies' moved an energy of adsorption by up to 0.01 eV (0.6%), a wider cell (where the site was the same) by 0.007 eV (0.3%), and more held layers by 0.02 eV (1.1%), where the percentages are of those energies' mean size. Its low work function can bring the program's warning of density in the vacuum, but 7.5 Å more vacuum moved the energies of HN(CH₃)₂, CH₃ and Br by at most 0.001 eV (0.1% of their binding).", "method": "Plane-wave PAW DFT in our DFT code. rev-vdW-DF2 made the structures and vibrations, from starts that learned potentials proposed, and r²SCAN+rVV10, optB88-vdW and RPBE are single points on those structures. optB88-vdW is close kin to rev-vdW-DF2, so their agreement shows little, and RPBE has no dispersion, so it binds large fragments too weakly. A star marks what is adsorbed. Each fragment is alone in its cell on a clean face, where a film that grows is crowded and rough. Energies are electronic, with no zero-point energy unless they say so. The slab is Sc32Si32, with its lowest 32 atoms held, in a cell of 1.16 nm² by 25 Å, with a dipole correction. Its k-mesh is 2×2 shifted for structures and 3×3 for energies, which are extrapolated from a Gaussian smearing of 0.2 eV. Each energy had a search for lower electronic states. rev-vdW-DF2's also tested for a magnet, and the other methods have spin only where it found one. Wavenumbers are with the slab held still, so by the reduced mass the stretch of a bond to one of its atoms is too low, by up to about half where that atom is much the lighter. Reactants and products are each at their lowest found, and apart, from runs that aren't among those timed here. Free molecules and solids were relaxed in rev-vdW-DF2 too, in cells and meshes of their own, and each method has one cutoff for them and the slab. Atoms count as bonded within 1.22 times the sum of their covalent radii plus 0.1 Å, and hollows of different stacking aren't told apart.", "search": "The learned potential PET-MAD began 18 scans and 40 guesses with the bonds half made, and refined the lowest, which it also tried at 24 other places. Another learned potential climbed from 32 copies of the lowest tops. DFT tried 3 of the lowest paths, and a lower one may exist. Moves between sites and conformers are taken to be faster than the step. One calculator jumped between all these structures, which is the likely cause of any warning on its trajectory's energy.", "known_errors": ["Against 15 barriers of small molecules on Ru, Rh, Ir and NiAl, derived from measurements (three are those of functionals that match molecular beams, one of them RPBE), the mean absolute error was 0.41 eV (46% of the mean size) in rev-vdW-DF2, 0.50 (55%) in r²SCAN+rVV10, 0.35 (39%) in optB88-vdW and 0.16 (18%) in RPBE. On average rev-vdW-DF2 put the 7 from the gas 0.56 eV (77%) too low, the 5 splittings on the surface 0.29 eV (31%) too low and the 3 recombinations 0.28 eV (22%) too high. In rev-vdW-DF2, 29 differences between them of over 0.2 eV (0.87 on average) were 58% off, and 86% had the right sign. So rev-vdW-DF2 missed our pass mark (0.2 eV and 25%, with differences under 50% off and 85% right in sign). RPBE met it. Trends between faces are barely tested. No measured case had a halogen, a precursor or a large ligand, or was on Mo or a silicide.", "A random 162 steps were searched again on PET-MAD alone, about three times as hard and from another seed. In rev-vdW-DF2 its top was over 0.1 eV lower (about 14% of a typical barrier) in 24, and that much higher in 11. Only 10 of the lower ones were converged saddles that lead to the products, and those were at most 0.5 eV lower.", "As a test of the program alone, VASP made r²SCAN+rVV10 single points on the same structures for 1099 steps of smaller fragments without spin. Its barriers differed from our DFT code's by a mean 0.004 eV (0.6% of their mean size), and by at most 0.03."], "outcome": "The top is a saddle that was converged on DFT's forces, with a negative curvature along its mode. DFT relaxations from its two sides gave the structures before and after it. Those could stop at 0.05 eV/Å, so either may be a shelf and no true minimum.", "top_above_the_reactants_eV": {"rev-vdW-DF2": 1.13, "r²SCAN+rVV10": 1.14, "optB88-vdW": 1.11, "RPBE": 1.1, "range": "0.04 eV, 4% of their mean size (0.03 eV without RPBE)"}, "top_above_the_free_molecule_eV": {"rev-vdW-DF2": -2.49, "r²SCAN+rVV10": -2.67, "optB88-vdW": -2.51, "RPBE": -1.2, "range": "1.47 eV, 66% of their mean size (0.18 eV without RPBE)", "signs": "agree"}, "reaction_energy_eV": {"rev-vdW-DF2": 0.46, "r²SCAN+rVV10": 0.38, "optB88-vdW": 0.4, "RPBE": 0.33, "range": "0.13 eV, 33% of their mean size (0.08 eV without RPBE)", "signs": "agree"}, "rates": {"about": "By transition-state theory, at kT/h over the highest in free energy of the top and the two sides, with no tunnelling, diffusion or count of equivalent paths. Where two fragments meet, a constant is per site, and is to be multiplied by both coverages. The adsorbate's atoms vibrate harmonically on a rigid slab, with imaginary modes and those under 50 cm⁻¹ raised to that, which understates the entropy of what is loosely bound.", "°C": [200, 300, 400], "forward": {"rev-vdW-DF2_zero_point_change_to_the_top_eV": -0.09, "rev-vdW-DF2_prefactor_over_the_top_at_300_°C_per_s": "8.8e+12", "log10_rate_constant_per_s": {"rev-vdW-DF2": [1.7, 3.7, 5.2], "r²SCAN+rVV10": [1.6, 3.7, 5.1], "optB88-vdW": [2.0, 3.9, 5.3], "RPBE": [2.1, 4.0, 5.4], "range": [0.5, 0.3, 0.3], "range_without_RPBE": [0.4, 0.2, 0.2]}}, "backward": {"rev-vdW-DF2_zero_point_change_to_the_top_eV": 0.01, "rev-vdW-DF2_prefactor_over_the_top_at_300_°C_per_s": "3.0e+12", "log10_rate_constant_per_s": {"rev-vdW-DF2": [5.2, 6.5, 7.4], "r²SCAN+rVV10": [4.3, 5.7, 6.7], "optB88-vdW": [4.8, 6.1, 7.1], "RPBE": [4.1, 5.6, 6.6], "range": [1.1, 0.9, 0.8], "range_without_RPBE": [0.9, 0.8, 0.7]}}, "from_the_gas": {"about": "Of an ideal gas that is trapped at every collision, and then either leaves or takes this step, on 15 sites a nm².", "collisions_per_site_and_s_at_10_Pa": [10000.0, 9200.0, 8500.0], "log10_chance_per_collision": {"rev-vdW-DF2": [0.0, 0.0, 0.0], "r²SCAN+rVV10": [0.0, 0.0, 0.0], "optB88-vdW": [0.0, 0.0, 0.0], "RPBE": [0.0, 0.0, 0.0], "range": [0.0, 0.0, 0.0], "range_without_RPBE": [0.0, 0.0, 0.0]}}}, "in_rev-vdW-DF2": {"apart": {"CH2CCHCCH*": "C to 2 Sc and 1 Si (×2); C to 2 Sc; C to 1 Sc", "CH*": "C to 2 Sc and 1 Si", "CH2CCHC*": "C to 2 Sc and 1 Si; C to 1 Sc (×2); C to 2 Sc"}, "along_the_path": {"before": {"eV_against_the_top_on_the_structures_mesh": -0.7, "parting_C1–C3_Å": 1.43, "bonded": "C to 2 Sc and 1 Si (×2); C to 1 Sc (×3); H to 1 Sc"}, "top": {"eV_against_the_top_on_the_structures_mesh": 0.0, "parting_C1–C3_Å": 2.12, "bonded": "C to 2 Sc and 1 Si (×2); C to 1 Sc (×2); C to 2 Sc"}, "after": {"eV_against_the_top_on_the_structures_mesh": -0.42, "parting_C1–C3_Å": 3.42, "bonded": "C to 2 Sc and 1 Si (×2); C to 1 Sc (×2); C to 2 Sc"}}, "at_the_top": {"bonds_to_the_slab_Å": {"C1–Si(s)": [1.87], "C1–Sc(s)": [2.31, 2.4], "C3–Si(s)": [2.12], "C3–Sc(s)": [2.13, 2.44], "C4–Sc(s)": [2.41], "C6–Sc(s)": [2.34, 2.35], "C7–Sc(s)": [2.46]}, "own_bonds_Å": {"C1–H2": 1.1, "C3–C4": 1.41, "C4–H5": 1.1, "C4–C6": 1.42, "C6–C7": 1.37, "C7–H8": 1.11, "C7–H9": 1.1}, "bader_charge_e": -3.12, "bader_charges_e": {"C1": -1.37, "H2": 0.0, "C3": -0.87, "C4": -0.16, "H5": 0.02, "C6": -0.47, "C7": -0.24, "H8": -0.04, "H9": 0.01}, "work_function_eV": {"clean": 2.93, "with_it": 3.4}, "d_band_centre_of_the_bonded_atoms_when_clean_eV": 1.38, "largest_move_of_a_slab_atom_Å": 0.32, "wavenumbers_cm-1": "331i 121 171 239 273 301 317 343 371 432 546 568 649 677 723 758 805 947 1078 1149 1288 1394 1503 2872 2950 2955 3025", "structure_Å": "C1 0.00 0.00 1.05; H2 0.33 -0.57 1.94; C3 1.66 1.31 1.19; C4 2.60 0.91 2.17; H5 2.27 0.57 3.16; C6 3.98 1.04 1.86; C7 5.05 1.50 2.60; H8 6.08 1.23 2.31; H9 4.97 1.99 3.57; Si(s) 0.41 -0.55 -0.69; Sc(s) 0.02 2.10 0.10; Sc(s) -2.17 -0.42 0.10; Si(s) 2.70 2.22 -0.43; Sc(s) 3.14 -0.34 0.18; Sc(s) 5.31 2.07 0.22"}}, "notes": ["No barrier was sought between the gas and its adsorbed state."], "run_times": ["a search for a fragment's poses with the learned potential PET-MAD (73 atoms): 484 s on 16 vCPUs (AMD EPYC).", "a search for a step's saddles with the learned potential PET-MAD (73 atoms): 328 s on 16 vCPUs (AMD EPYC).", "rev-vdW-DF2 search for a saddle and its ends in our DFT code, with the learned potential PET-MAD choosing the steps (73 atoms): 940 s on 16 vCPUs (AMD EPYC).", "rev-vdW-DF2 relaxation of a slab in our DFT code (64 atoms): 66 s on 16 vCPUs (Intel Xeon).", "rev-vdW-DF2 single point on a slab in our DFT code, with a search for lower electronic states, 3 runs (64 to 73 atoms): 26 to 242 s each on 16 vCPUs (AMD EPYC, Intel Xeon).", "r²SCAN+rVV10 single point on a slab in our DFT code, with a search for lower electronic states, 2 runs (64 to 73 atoms): 99 to 236 s each on 16 vCPUs (AMD EPYC, Intel Xeon).", "optB88-vdW single point on a slab in our DFT code, with a search for lower electronic states, 2 runs (64 to 73 atoms): 34 to 98 s each on 16 vCPUs (AMD EPYC, Intel Xeon).", "RPBE single point on a slab in our DFT code, with a search for lower electronic states, 2 runs (64 to 73 atoms): 44 to 48 s each on 16 vCPUs (AMD EPYC, Intel Xeon).", "searches for saddles and their ends with a learned potential, and not DFT (73 atoms): 17 s on one shared H100.", "rev-vdW-DF2 force constants of an adsorbate by finite differences in our DFT code, 2 runs (73 atoms): 345 to 438 s each on 16 vCPUs (Intel Xeon)."]}